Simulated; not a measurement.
{"formula": "Rb3SrCd2Br9", "space_group": "P-3m1", "property": "electric field gradients and quadrupole couplings", "method": {"name": "r²SCAN+rVV10", "program": "dft", "known_error": "In our tests on 74 crystals, 83 quadrupole couplings of various elements lay typically 10% from the measured ones, and within 25% four times in five, though small ones can be far off."}, "notes": ["The gradients are for atoms at rest. Vzz is the tensor's principal value of largest size. A coupling is the size of eQVzz/h, for the isotope's tabulated quadrupole moment Q (Stone, IAEA, INDC(NDS)-0833, 2021). A site's number counts its element's sites in the structure's order.", "The remaining notes are on the crystal's structure and ground state.", "The gap of a halide in r²SCAN+rVV10 is typically 25 to 35% too narrow, by our tests."], "values": {"sites": {"Rb1": {"Vzz_1e21_V_per_m2": -0.188, "asymmetry": 0.0, "isotope": "87Rb", "quadrupole_coupling_size_MHz": 0.608, "highest_NQR_line_MHz": 0.304}, "Rb2": {"Vzz_1e21_V_per_m2": 0.31, "asymmetry": 0.0, "isotope": "87Rb", "quadrupole_coupling_size_MHz": 1.02, "highest_NQR_line_MHz": 0.508}, "Sr": {"Vzz_1e21_V_per_m2": -1.54, "asymmetry": 0.0, "isotope": "87Sr", "quadrupole_coupling_size_MHz": 11.3, "highest_NQR_line_MHz": 1.89}, "Cd": {"Vzz_1e21_V_per_m2": 0.28, "asymmetry": 0.0}, "Br1": {"Vzz_1e21_V_per_m2": 25.1, "asymmetry": 0.04, "Vzz_axis": "towards a neighbouring Cd", "isotope": "79Br", "quadrupole_coupling_size_MHz": 187, "highest_NQR_line_MHz": 93.6}, "Br2": {"Vzz_1e21_V_per_m2": 15.5, "asymmetry": 0.1, "Vzz_axis": "along its bonds to Cd and Sr", "isotope": "79Br", "quadrupole_coupling_size_MHz": 116, "highest_NQR_line_MHz": 57.9}}}, "structure": {"cell": {"a": 7.864, "c": 9.868}, "sites": [["Rb", "1a", 0, 0, 0], ["Rb", "2d", "1/3", "2/3", 0.3], ["Sr", "1b", 0, 0, 0.5], ["Cd", "2d", "1/3", "2/3", 0.8401], ["Br", "3e", 0.5, 0, 0], ["Br", "6i", 0.1703, 0.8297, 0.6827]], "relaxed_in": "r²SCAN+rVV10", "starting_structure": "a calculated one from the Alexandria database"}, "ground_state": {"method": "r²SCAN+rVV10", "program": "dft", "energy_above_hull_meV_per_atom": 68, "magnetic_order": "none"}, "notes_on_the_results": {"notes": ["By Löwdin's projections, Br1's p orbital along the axis of Vzz holds 1.79 electrons, and the two across it 1.95 each on average; Br2's p orbital along the axis of Vzz holds 1.79 electrons, and the two across it 1.91 each on average. These counts move charge from anions to cations, so they compare only between sites with like neighbours, and to about 0.03 electron. In our tests an imbalance of under 0.2 electron followed the gradient poorly."]}, "run_times": {"this_property": ["r²SCAN+rVV10 single point with electric field gradients (15 atoms, 100 k-points): 58 s on 4 vCPUs (Intel Xeon).", "r²SCAN+rVV10 single point (15 atoms, 100 k-points): 75 s on 4 vCPUs (Intel Xeon).", "Together these used 8.9 vCPU-minutes."]}}